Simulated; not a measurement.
{"formula": "TaSb3O8", "space_group": "Pc", "property": "elastic stiffness", "method": {"name": "r²SCAN, from the stresses under strains of about 1% with the atoms relaxed, at 0 K", "program": "dft", "known_error": "In our tests of r²SCAN on semiconductors and insulators without moments, the bulk modulus was typically 6% from the measured one (167 crystals), and the shear modulus 4%, mostly too high (57)."}, "notes": ["The constants are the independent ones, in Voigt's notation, with x along a and y in the plane of a and b.", "The first three moduli are a polycrystal's, as Hill's means of Reuss's and Voigt's bounds, and they give the sound speeds and the Debye temperature. The hydrostatic bulk modulus is a single crystal's, in the limit of zero pressure. The minimum conductivity is Cahill's estimate of what vibrations alone would carry in the same solid fully disordered, at high temperature, and isn't the crystal's.", "An elastically stable crystal can still have unstable vibrations.", "The values leave out spin–orbit coupling.", "The remaining notes are on the crystal's structure and ground state.", "The gap in r²SCAN is typically 20 to 30% too narrow, by our tests."], "structure": {"cell": {"a": 4.896, "b": 5.506, "c": 12.825, "beta": 112.31}, "sites": [["Ta", "2a", 0, 0.1194, 0], ["Sb", "2a", 0.2938, 0.2239, 0.7512], ["Sb", "2a", 0.5074, 0.381, 0.5032], ["Sb", "2a", 0.7044, 0.2715, 0.2521], ["O", "2a", 0.1712, 0.3921, 0.9554], ["O", "2a", 0.2373, 0.1096, 0.4521], ["O", "2a", 0.3241, 0.0977, 0.1602], ["O", "2a", 0.4965, 0.4011, 0.6617], ["O", "2a", 0.5094, 0.4302, 0.3482], ["O", "2a", 0.6852, 0.0706, 0.8498], ["O", "2a", 0.7634, 0.3321, 0.0568], ["O", "2a", 0.8492, 0.1673, 0.5596]], "relaxed_in": "r²SCAN", "starting_structure": "a calculated one from the Materials Project"}, "values": {"bulk_modulus_GPa": 91.1, "shear_modulus_GPa": 70.1, "young_modulus_GPa": 167, "poisson_ratio": 0.19, "elastically_stable": true, "elastic_constants_GPa": {"C11": 155, "C12": 57.1, "C13": 41.8, "C22": 207, "C23": 23.0, "C33": 216, "C44": 56.7, "C55": 48.9, "C66": 111, "C15": 0.5, "C25": 2.7, "C35": 1.1, "C46": -0.2}, "density_g_per_cm3": 7.0, "hydrostatic_bulk_modulus_GPa": 90.7, "bulk_modulus_bounds_GPa": [90.7, 91.4], "shear_modulus_bounds_GPa": [66.4, 73.7], "universal_anisotropy_index": 0.56, "bulk_over_shear_modulus": 1.3, "young_moduli_along_x_y_z_GPa": [134, 186, 205], "linear_compressibilities_along_x_y_z_per_TPa": [4.32, 3.26, 3.45], "longitudinal_sound_speed_km_per_s": 5.13, "transverse_sound_speed_km_per_s": 3.16, "mean_sound_speed_km_per_s": 3.49, "debye_temperature_K": 438, "minimum_lattice_thermal_conductivity_W_per_m_K": 1.1}, "ground_state": {"method": "r²SCAN", "program": "dft", "energy_above_hull_meV_per_atom": 0, "magnetic_order": "none"}, "notes_on_the_results": {"notes": ["The remaining notes are on the crystal's structure and ground state.", "An estimate puts this formula's other structure higher. It rests on a stored DFT result in the DFT code's r²SCAN+D4, shifted by a fit to the scale of the DFT code's r²SCAN. Only the shift depends on a structure that a learned potential relaxed."]}, "run_times": {"this_property": ["r²SCAN relaxation in a fixed cell for the elastic constants, 4 runs (24 atoms, 60 k-points): from 9 s (1 step) to 93 s (8 steps) on 16 vCPUs (AMD EPYC), summing to 3.2 min.", "r²SCAN relaxation in a fixed cell for the elastic constants, 5 runs (24 atoms, 60 k-points): from 69 s (6 steps) to 5.2 min (8 steps) on 4 vCPUs, summing to 16 min.", "Together these used 2.0 vCPU-hours."]}}